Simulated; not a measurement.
{"formula": "NaAsS2", "space_group": "P2_1/c", "property": "relaxed structure and ground state", "method": {"name": "PBEsol", "program": "dft", "in_general": "The crystal is relaxed with density functional theory in a plane-wave PAW code, using PBEsol, a GGA functional, with spin. DFT starts from a learned potential's guess (PET-MAD or PET-OMat) where that lies near the starting structure, and from the starting structure too where the guess goes far. A few collinear magnetic orders are tried wherever a moment survives, and the relaxation keeps the starting symmetry unless such an order lowers it. All this is at 0 K, for perfectly ordered crystals, without zero-point energy, spin–orbit coupling, a Hubbard U or long-range dispersion forces."}, "values": {"volume_Å3_per_atom": 22.64, "density_g_per_cm3": 2.97, "formation_energy_eV_per_atom": -0.602, "band_gap_eV": 1.27, "least_direct_gap_eV": 1.45, "magnetic_order": "none"}, "structure": {"cell": {"a": 5.812, "b": 11.325, "c": 5.506, "beta": 91.55}, "sites": [["Na", "4e", 0.0023, 0.1244, 0.2653], ["As", "4e", 0.4522, 0.1442, 0.7608], ["S", "4e", 0.0783, 0.1252, 0.7686], ["S", "4e", 0.4876, 0.6556, 0.1612]], "relaxed_in": "PBEsol", "starting_structure": "a measured one from the Crystallography Open Database", "before_relaxation": {"space_group": "P2_1/c", "cell": {"a": 5.859, "b": 11.291, "c": 5.569, "beta": 92.95}, "sites": [["Na", "4e", 0.0095, 0.1246, 0.2687], ["As", "4e", 0.4606, 0.1416, 0.7779], ["S", "4e", 0.0922, 0.1242, 0.7753], ["S", "4e", 0.4768, 0.6607, 0.1303]]}}, "measured": ["Measured at an unlisted temperature: a = 5.859 Å, b = 11.291 Å, c = 5.569 Å and β = 92.95° (Palazzi and Jaulmes, Acta Crystallographica B 33, 908, 1977; COD 2107325). The relaxed volume is 1.5% smaller. In the measured cell, the relaxed fractional coordinates put every atom within 0.19 Å of its measured place."], "notes_on_the_results": {"notes": ["Relaxed NaAsS₂: space group P2_1/c, 16 atoms in the primitive cell, 22.64 Å³ per atom, 2.97 g/cm³", "Neighbours: Na has 6 S at 2.78 to 3.00 Å [NaS₆ octahedron, angles 74 to 109°]. As has 3 S (1 at 2.19, 1 at 2.33 and 1 at 2.36 Å) [AsS₃ trigonal pyramid]. S1 has 1 As at 2.19 Å and 4 Na (1 at 2.78, 1 at 2.79 and 2 at 2.87 Å). S2 has 2 As at 2.33 and 2.36 Å (102° apart) and 2 Na at 2.91 and 3.00 Å. The shortest Na–Na distance is 3.82 Å.", "DFT ends in this structure both from the starting structure and from a learned potential's guess.", "Formation energy: −0.602 eV per atom, from bcc Na (space group Im-3m), grey As (space group R-3m) and orthorhombic S₈ (space group Fddd).", "Magnetism: no moments survive from a start with parallel spins.", "Band gap (PBEsol): 1.27 eV, indirect, from a point near k = (0.29, 0, −0.29) to the zone-boundary point k = (0.5, 0, 0). The least direct gap is 1.45 eV, at a point near k = (0.32, 0, −0.17). Here k is in the reciprocal axes of the conventional cell."]}, "run_times": {"this_calculation": ["PBEsol single point, 3 runs (16 atoms): from 17 s (24 k-points, spin-polarised) to 21 s (112 k-points) on 4 vCPUs (Intel Xeon), summing to 55 s.", "PBEsol relaxation, 2 runs (16 atoms): 16 s (16 k-points, 5 steps) and 29 s (24 k-points, 9 steps) on 4 vCPUs (Intel Xeon).", "PBEsol single point with band energies (16 atoms, 24 k-points, bands at 77 k-points): 13 s on 16 vCPUs (AMD EPYC).", "PBEsol single point with band energies, 2 runs (16 atoms, 24 k-points): 12 s (bands at 10 k-points) and 13 s (bands at 31 k-points) on 4 vCPUs (Intel Xeon).", "Together these used 12 vCPU-minutes."]}}